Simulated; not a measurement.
{"formula": "CoNi2CuN", "space_group": "P4/mmm", "property": "magnetic moments under pressure", "method": {"name": "r²SCAN, from cells of slightly less and more volume with the shape and atoms relaxed, at 0 K", "program": "dft", "known_error": "In our tests of r²SCAN on three strongly magnetic metals, the net moment's fall with pressure was within 12% of the measured one in two of them, but three times too small in YFe₂, and in 29 crystals whose d ln m/d ln V was 1 or more, another meta-GGA found no magnetic order in half, and typically differed by a factor of two in the rest."}, "notes": ["The remaining notes are on the crystal's structure and ground state.", "r²SCAN can give a metal moments that are too large, or that the real one lacks, and can choose the wrong order."], "structure": {"cell": {"a": 3.722, "c": 3.699}, "sites": [["Co", "1a", 0, 0, 0], ["Ni", "2e", 0, 0.5, 0.5], ["Cu", "1c", 0.5, 0.5, 0], ["N", "1b", 0, 0, 0.5]], "relaxed_in": "r²SCAN", "starting_structure": "a calculated one from the Alexandria database"}, "values": {"log_moment_slope_with_log_volume": 0.9, "hydrostatic_bulk_modulus_GPa": 213}, "ground_state": {"method": "r²SCAN", "program": "dft", "energy_above_hull_meV_per_atom": 26, "magnetic_order": "ferromagnetic"}, "notes_on_the_results": {"notes": ["With 2% less and more volume (steps of 0.02 in ln V), and the shape and atoms relaxed, in the same magnetic order, the pressure changes by +4.46 and −4.06 GPa, which is a bulk modulus of 213 GPa. Each 1% of volume changes a by 0.34% and c by 0.32%.", "The integral of the spin density's size, which is 0.52 μB per atom, changes by −1.82% when squeezed and by +1.77% when stretched, so d ln m/d ln V is 0.90. The net moment changes by −0.039 and +0.037 μB per formula unit."]}, "run_times": {"this_property": ["r²SCAN relaxation in a fixed cell, 5 runs (5 atoms, 1,694 k-points, spin-polarised, 1 step): 9 to 15 s each on 16 vCPUs (Intel Xeon), summing to 63 s."]}}